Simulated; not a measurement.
{"formula": "Ca2Pd", "space_group": "I4/mcm", "property": "optical response and colour of a metal", "method": {"name": "r²SCAN", "program": "dft", "known_error": "In our tests on 21 metals, its reflectance near 633 nm missed the measured one by 4 percentage points in the median, but by 19 to 28 in copper, TiN and AuAl₂, and in an earlier test by 38 in VN."}, "notes": ["The spectrum is that of independent particles, without local fields or spin–orbit coupling. The free electrons' damping isn't calculated, but taken as 0.1 eV. The transitions between bands are smeared by 0.1 eV, and their lifetimes, which would smooth peaks and dips, are left out.", "A reflectance is a flat surface's at normal incidence, and the colour is that of its mirror reflection in daylight. They and ε are means over polarisations. The film is free-standing and has that mean ε, and the sunlight is AM1.5G. The sphere is far smaller than the wavelength, and a value for a range is a mean over photon energy.", "The lowest plasmon is taken as the first energy at which ε₁ rises through zero with an ε₂ under 2, or under 5 if that zero is sharp. The strongest peak of energy loss can lie far higher. Over 8 eV ε₁ often grazes zero, so the plasmon can be many eV wide, and another zero could have counted. Its energy hasn't been tested against measurement."], "structure": {"cell": {"a": 7.202, "c": 6.33}, "sites": [["Ca", "8h", 0.1808, 0.6808, 0], ["Pd", "4a", 0, 0, 0.25]], "relaxed_in": "r²SCAN", "starting_structure": "a calculated one from the Alexandria database"}, "values": {"unscreened_plasma_energy_of_free_electrons_eV": 3.56, "least_unscreened_plasma_energy_over_polarisations_eV": 3.21, "polarisation_of_plasmon_and_onset": "along c", "lowest_plasmon_eV": 9.02, "interband_onset_eV": null, "reflectance_percent": {"450 nm": 41, "550 nm": 64, "633 nm": 74, "650 nm": 75}, "permittivity_at_633_nm": {"ε1": -9.0, "ε2": 5.3}, "interband_ε2": {"0.5 eV": 71, "0.75 eV": 45, "1 eV": 40, "1.25 eV": 22, "1.5 eV": 12, "2 eV": 4.8, "3 eV": 4.3, "5 eV": 3.6}, "plasmonic_quality_−ε1/ε2_at_633_nm": 1.7, "colour_CIELAB": {"L*": 84, "a*": 1, "b*": 22, "C*": 22}, "sunlight_absorbed_by_an_opaque_piece_percent": 32, "daylight_through_a_10_nm_film_percent": 59, "width_of_hyperbolic_range_eV": 0.0, "absorption_of_a_small_sphere_in_water_um2_per_um3": {"400 to 700 nm": 49, "700 to 1350 nm": 4.6}, "mean_interband_ε2_from_800_to_2500_nm": 35}, "ground_state": {"method": "r²SCAN", "program": "dft", "energy_above_hull_meV_per_atom": 33, "magnetic_order": "none"}, "notes_on_the_results": {"notes": ["The free electrons' plasma energy is 3.56 eV (3.2 across c and 4.2 along c). The plasmon is given for light polarised along c, where the crystal conducts best. That polarisation's ε₁ first rises through zero at 3.85 eV, but with an ε₂ of 2.9 that is too damped to count as a plasmon. With such a loss a zero counts only if its width is under a fifth of its energy, and this one's width is 1.10 eV. The lowest zero that is sharp, or has little loss, is the plasmon at 9.02 eV.", "Up to 8 eV, the mean ε₂ of the transitions between bands has a local peak of 5.8 at 4.0 eV. For light polarised along c, the ε₂ of the transitions between bands is already over 1 at 0.3 eV, the lowest energy that is looked at, so no onset is given. A clear window, in which it stays under 1 just above the plasmon, is looked for only where the plasmon lies under 5 eV.", "At 633 nm, depending on the polarisation, it reflects 72% across c and 78% along c, a contrast of 5 points by the unrounded values.", "Between 0.5 and 5 eV, a small sphere of it in water absorbs with its most prominent peak at 2.68 eV, where its cross-section for each volume is 70 μm² per μm³ and ε is −3.5 + 3.5i for the polarisation that absorbs most. The sphere's plasmon needs ε₁ near −3.5 and a small ε₂.", "From 3.28 eV to 3.84 eV, ε₁ is negative for one polarisation and positive for another, and that is the widest of several such stretches. But to count as hyperbolic it has to be larger in size than ε₂ in both, and no such range is 0.05 eV wide. Within that stretch it comes nearest at 3.61 eV, where ε is 1.1 + 4.4i across c and −0.74 + 3.0i along c."]}, "run_times": {"this_property": ["r²SCAN single point with independent-particle optics (6 atoms, 360 k-points, 115 bands, k·p interpolation between the k-points): 55 s on 4 vCPUs (AMD EPYC)."]}}